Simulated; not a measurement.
{"formula": "CaCu3(P2O7)2", "space_group": "P2_1/c", "property": "Bader charges", "method": {"name": "r²SCAN+U (U = 3 eV on Cu), with Bader's analysis of the density", "program": "our DFT code", "known_error": "In our tests on over 100 crystals, our DFT code's and VASP's mean charges of an element differed by 0.01 e in the median, and by about 0.3 e at most, in perchlorates, where our DFT code's match a calculation with all the electrons."}, "notes": ["Sites are numbered by element in the order of the structure's list, and are given only where an element's atoms differ by 0.05 e or more.", "A Bader charge is not an oxidation state: in a salt it's usually smaller, and in an alloy it also counts how the atoms share the space.", "Our own script averages the atoms' charges, and gives any maximum of the density on a bond between two like atoms of a non-metal or metalloid to those atoms.", "The remaining notes are on the crystal's structure and ground state.", "In our tests on ten oxides and oxychlorides of divalent Cu, the gap in r²SCAN with a U missed measured ones by 0.4 eV on average, and was from 1.0 too narrow to 0.4 too wide.", "r²SCAN+U can choose the wrong magnetic order, or give one to a crystal that really has none."], "caution": "The crystal's structure or ground state is in some doubt; see the notes after the results.", "structure": {"cell": {"a": 7.244, "b": 7.714, "c": 9.384, "beta": 109.89}, "sites": [["Ca", "2a", 0, 0, 0], ["Cu", "2b", 0.5, 0, 0], ["Cu", "4e", 0.311, 0.1284, 0.4783], ["P", "4e", 0.0954, 0.048, 0.6998], ["P", "4e", 0.3949, 0.7145, 0.1962], ["O", "4e", 0.1157, 0.5076, 0.817], ["O", "4e", 0.1262, 0.1784, 0.5882], ["O", "4e", 0.1822, 0.635, 0.1704], ["O", "4e", 0.2049, 0.0977, 0.8644], ["O", "4e", 0.3469, 0.6126, 0.6126], ["O", "4e", 0.4898, 0.7226, 0.3686], ["O", "4e", 0.4975, 0.5915, 0.1226]], "relaxed_in": "r²SCAN+U (U = 3 eV on Cu)", "starting_structure": "a calculated one from the Materials Project"}, "values": {"mean_charges_e": {"Ca": 1.71, "Cu": 1.36, "P": 3.88, "O": -1.52}, "charges_of_unlike_sites_e": {"O1": -1.5, "O2": -1.51, "O3": -1.62, "O4": -1.55, "O5": -1.5, "O6": -1.48, "O7": -1.5}, "mean_basin_volumes_Å3": {"Ca": 13.1, "Cu": 9.0, "P": 2.8, "O": 13.9}}, "ground_state": {"method": "r²SCAN+U", "program": "our DFT code", "energy_above_hull_meV_per_atom": 27, "magnetic_order": "ferrimagnetic", "kind_of_order_is_decided_in_this_method": false}, "notes_on_the_results": {"notes": ["The remaining notes are on the crystal's structure and ground state.", "The magnetic order is undecided, since the lowest states are too close to rank with confidence.", "The gap depends on the order: in r²SCAN+U and on the same k-points, another state, with opposed spins and no net moment, has a gap that is 0.14 eV wider."]}, "run_times": {"this_property": ["Our DFT code, r²SCAN+U single point with Bader charges (44 atoms, 96 k-points, spin-polarised): 3.8 min on 16 vCPUs (AMD EPYC)."]}}